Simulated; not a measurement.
{"step": "AlClF2* → AlClF* + F*", "face": "CoAl(110)", "about": "Part of a network of reactions for the thermal atomic layer deposition of CoAl on itself. The slab was cut from the crystal at rev-vdW-DF2's lattice (a = 2.839 Å), and is 6.2 Å thick, with its lowest 50% of atoms held and Al and Co outermost. It's the face that NiAl and RhAl have lowest in rev-vdW-DF2, and its surface energy is 5% above that of CoAl's own lowest, (210), at the middle of the film's range of chemical potentials. In rev-vdW-DF2's tests of this slab with Cl, CO and an adatom, a finer k-mesh than the energies' moved an energy of adsorption by up to 0.02 eV (0.8%), a wider cell (where the site was the same) by 0.006 eV (0.3%), and more held layers by 0.04 eV (1.9%), where the percentages are of those energies' mean size. The clean slab has no moment in rev-vdW-DF2, but r²SCAN+rVV10 has a magnetic state that is 41 meV an atom lower, which isn't used.", "method": "Plane-wave PAW DFT in our DFT code. rev-vdW-DF2 made the structures and vibrations, from starts that learned potentials proposed, and r²SCAN+rVV10, optB88-vdW and RPBE are single points on those structures. optB88-vdW is close kin to rev-vdW-DF2, so their agreement shows little, and RPBE has no dispersion, so it binds large fragments too weakly. A star marks what is adsorbed. Each fragment is alone in its cell on a clean face, where a film that grows is crowded and rough. Energies are electronic, with no zero-point energy unless they say so. The slab is Al32Co32, with its lowest 32 atoms held, in a cell of 0.91 nm² by 22.5 Å, with a dipole correction. Its k-mesh is 2×2 shifted for structures and 3×3 shifted for energies, which are extrapolated from a Gaussian smearing of 0.2 eV. Each energy had a search for lower electronic states. rev-vdW-DF2's also tested for a magnet, and the other methods have spin only where it found one. Wavenumbers are with the slab held still, so by the reduced mass the stretch of a bond to one of its atoms is too low, by up to about half where that atom is much the lighter. Reactants and products are each at their lowest found, and apart, from runs that aren't among those timed here. Free molecules and solids were relaxed in rev-vdW-DF2 too, in cells and meshes of their own, and each method has one cutoff for them and the slab. Atoms count as bonded within 1.22 times the sum of their covalent radii plus 0.1 Å, and hollows of different stacking aren't told apart.", "search": "The learned potential PET-MAD began 18 scans and 40 guesses with the bonds half made, and refined the lowest, which it also tried at 24 other places. Another learned potential climbed from 32 copies of the lowest tops. DFT tried 3 of the lowest paths, and a lower one may exist. Moves between sites and conformers are taken to be faster than the step. One calculator jumped between all these structures, which is the likely cause of any warning on its trajectory's energy.", "known_errors": ["Against 15 barriers of small molecules on Ru, Rh, Ir and NiAl, derived from measurements (three are those of functionals that match molecular beams, one of them RPBE), the mean absolute error was 0.41 eV (46% of the mean size) in rev-vdW-DF2, 0.50 (55%) in r²SCAN+rVV10, 0.35 (39%) in optB88-vdW and 0.16 (18%) in RPBE. On average rev-vdW-DF2 put the 7 from the gas 0.56 eV (77%) too low, the 5 splittings on the surface 0.29 eV (31%) too low and the 3 recombinations 0.28 eV (22%) too high. In rev-vdW-DF2, 29 differences between them of over 0.2 eV (0.87 on average) were 58% off, and 86% had the right sign. So rev-vdW-DF2 missed our pass mark (0.2 eV and 25%, with differences under 50% off and 85% right in sign). RPBE met it. Trends between faces are barely tested. No measured case had a halogen, a precursor or a large ligand, or was on Mo or a silicide.", "In all 26 whole reactions that were checked against tabulated enthalpies (of metal halides, carbonyls and RuO₄), all four methods put the way from the gaseous precursor to the film too far uphill, by a mean 1.6 to 1.9 eV a molecule (47% to 57% of the mean size). Their spread doesn't show this error, and how it's shared among the steps is unknown.", "A random 162 steps were searched again on PET-MAD alone, about three times as hard and from another seed. In rev-vdW-DF2 its top was over 0.1 eV lower (about 14% of a typical barrier) in 24, and that much higher in 11. Only 10 of the lower ones were converged saddles that lead to the products, and those were at most 0.5 eV lower.", "As a test of the program alone, VASP made r²SCAN+rVV10 single points on the same structures for 1099 steps of smaller fragments without spin. Its barriers differed from our DFT code's by a mean 0.004 eV (0.6% of their mean size), and by at most 0.03."], "outcome": "The top is a saddle that was converged on DFT's forces, with a negative curvature along its mode. DFT relaxations from its two sides gave the structures before and after it. Those could stop at 0.05 eV/Å, so either may be a shelf and no true minimum.", "top_above_the_reactants_eV": {"rev-vdW-DF2": 0.77, "r²SCAN+rVV10": 0.75, "optB88-vdW": 0.72, "RPBE": 0.69, "range": "0.08 eV, 11% of their mean size (0.05 eV without RPBE)"}, "top_above_the_free_molecule_eV": {"rev-vdW-DF2": -1.24, "r²SCAN+rVV10": -1.52, "optB88-vdW": -1.29, "RPBE": -0.47, "range": "1.05 eV, 93% of their mean size (0.28 eV without RPBE)", "signs": "agree"}, "reaction_energy_eV": {"rev-vdW-DF2": 0.63, "r²SCAN+rVV10": 0.54, "optB88-vdW": 0.64, "RPBE": 0.62, "range": "0.10 eV, 16% of their mean size (0.10 eV without RPBE)", "signs": "agree"}, "rates": {"about": "By transition-state theory, at kT/h over the highest in free energy of the top and the two sides, with no tunnelling, diffusion or count of equivalent paths. Where two fragments meet, a constant is per site, and is to be multiplied by both coverages. The adsorbate's atoms vibrate harmonically on a rigid slab, with imaginary modes and those under 50 cm⁻¹ raised to that, which understates the entropy of what is loosely bound.", "°C": [200, 300, 400], "forward": {"rev-vdW-DF2_zero_point_change_to_the_top_eV": -0.02, "rev-vdW-DF2_prefactor_over_the_top_at_300_°C_per_s": "6.0e+12", "log10_rate_constant_per_s": {"rev-vdW-DF2": [4.8, 6.2, 7.2], "r²SCAN+rVV10": [5.0, 6.4, 7.4], "optB88-vdW": [5.3, 6.6, 7.5], "RPBE": [5.6, 6.9, 7.8], "range": [0.8, 0.7, 0.6], "range_without_RPBE": [0.5, 0.4, 0.3]}}, "backward": {"rev-vdW-DF2_zero_point_change_to_the_top_eV": 0.0, "rev-vdW-DF2_prefactor_over_the_top_at_300_°C_per_s": "1.2e+12", "log10_rate_constant_per_s": {"rev-vdW-DF2": [10.6, 10.8, 11.0], "r²SCAN+rVV10": [9.9, 10.2, 10.5], "optB88-vdW": [11.2, 11.4, 11.5], "RPBE": [11.3, 11.5, 11.6], "range": [1.4, 1.3, 1.1], "range_without_RPBE": [1.3, 1.2, 1.0]}}, "from_the_gas": {"about": "Of an ideal gas that is trapped at every collision, and then either leaves or takes this step, on 15 sites a nm².", "collisions_per_site_and_s_at_10_Pa": [8100.0, 7300.0, 6800.0], "log10_chance_per_collision": {"rev-vdW-DF2": [0.0, 0.0, 0.0], "r²SCAN+rVV10": [0.0, 0.0, 0.0], "optB88-vdW": [0.0, 0.0, 0.0], "RPBE": [-0.2, -0.6, -1.0], "range": [0.2, 0.6, 1.0], "range_without_RPBE": [0.0, 0.0, 0.0]}}}, "in_rev-vdW-DF2": {"apart": {"AlClF2*": "Al to 2 Al and 1 Co; Cl to 1 Co; F to 1 Al", "AlClF*": "Al to 2 Al and 1 Co; Cl to 1 Co", "F*": "F to 1 Al and 1 Co"}, "along_the_path": {"before": {"eV_against_the_top_on_the_structures_mesh": -0.64, "parting_Al1–F3_Å": 1.81, "bonded": "Al to 2 Al and 1 Co; F to 1 Al (×2)"}, "top": {"eV_against_the_top_on_the_structures_mesh": 0.0, "parting_Al1–F3_Å": 2.61, "bonded": "Al to 2 Al and 1 Co; F to 1 Al (×2)"}, "after": {"eV_against_the_top_on_the_structures_mesh": -0.18, "parting_Al1–F3_Å": 3.9, "bonded": "Al to 2 Al and 2 Co; F to 1 Al and 1 Co; F to 1 Al"}}, "at_the_top": {"bonds_to_the_slab_Å": {"Al1–Co(s)": [2.26], "Al1–Al(s)": [2.77, 2.97], "F3–Al(s)": [1.78], "F4–Al(s)": [1.98]}, "own_bonds_Å": {"Al1–Cl2": 2.1, "Al1–F4": 1.79}, "bader_charge_e": -0.54, "bader_charges_e": {"Al1": 2.08, "Cl2": -0.8, "F3": -0.88, "F4": -0.94}, "work_function_eV": {"clean": 5.0, "with_it": 5.55}, "d_band_centre_of_the_bonded_atoms_when_clean_eV": -0.72, "largest_move_of_a_slab_atom_Å": 0.1, "wavenumbers_cm-1": "137i 35 57 97 132 143 205 216 283 448 524 586", "structure_Å": "Al1 0.00 0.00 1.98; Cl2 0.81 0.03 3.91; F3 -1.11 2.32 1.56; F4 -1.77 -0.22 2.02; Al(s) -1.99 -0.09 0.06; Al(s) -0.21 2.23 0.02; Co(s) 0.54 -0.08 -0.22"}}, "notes": ["No barrier was sought between the gas and its adsorbed state."], "run_times": ["a search for a fragment's poses with the learned potential PET-MAD (68 atoms): 529 s on 16 vCPUs (Intel Xeon).", "a search for a step's saddles with the learned potential PET-MAD (68 atoms): 640 s on 16 vCPUs (AMD EPYC).", "rev-vdW-DF2 search for a saddle and its ends in our DFT code, with the learned potential PET-MAD choosing the steps (68 atoms): 636 s on 16 vCPUs (AMD EPYC).", "rev-vdW-DF2 relaxation of a slab in our DFT code (64 atoms): 17 s on 16 vCPUs (AMD EPYC).", "rev-vdW-DF2 single point on a slab in our DFT code, with a search for lower electronic states, 3 runs (64 to 68 atoms): 11 to 1,045 s each on 16 vCPUs (AMD EPYC, Intel Xeon).", "r²SCAN+rVV10 single point on a slab in our DFT code, with a search for lower electronic states, 2 runs (64 to 68 atoms): 62 to 245 s each on 16 vCPUs (AMD EPYC, Intel Xeon).", "optB88-vdW single point on a slab in our DFT code, with a search for lower electronic states, 2 runs (64 to 68 atoms): 23 to 28 s each on 16 vCPUs (AMD EPYC).", "RPBE single point on a slab in our DFT code, with a search for lower electronic states, 2 runs (64 to 68 atoms): 15 to 18 s each on 16 vCPUs (AMD EPYC).", "searches for saddles and their ends with a learned potential, and not DFT (68 atoms): 20 s on one shared H100.", "rev-vdW-DF2 force constants of an adsorbate by finite differences in our DFT code (68 atoms): 159 s on 16 vCPUs (AMD EPYC)."]}